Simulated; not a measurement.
{"formula": "Cs4NpO5", "space_group": "I4", "property": "orbital make-up of the electronic states", "method": {"name": "r²SCAN+U (U = 1 eV on Np), with Löwdin's projections of the states", "program": "dft", "known_error": "We haven't tested it with a U on an f shell, and without a U another choice of orbitals often changes a share by 10 to 60% of itself, and typically moves a centre by 0.1 eV, or by 0.3 for an early metal's d and 0.7 for a metal's p."}, "notes": ["The DFT code projects the states on free atoms' orbitals, made orthogonal by Löwdin's method, and our own script averages over energy, so counts and shares are approximate.", "A shell's centre is the mean energy of the middle 80% of its filled states, over all its element's atoms, and its marks are the means around their 10% and 90% points. Its count includes its share of the bonds, so a formally empty shell has one too.", "What a shell has below the lowest energy that is counted, as in the 2s bands of N, O and F, is left out, so its count can be short.", "Energies are from the valence-band top, and states are counted down to −12 eV, or −17 for Cs 5p. A shell may have gaps between its marks, so its centre is a mean and needn't be a level. Weight in a distant band can pull a mark far out, and the centre too.", "The U lowers the filled states of the shell that it acts on and raises the empty ones, so these figures depend on its size.", "In reality the 5f states of Np are much changed by spin–orbit coupling and by correlation, which are left out, so their figures are only a rough guide.", "The shares of the highest filled and the lowest empty state are means over any states that are degenerate with them. Those within 0.3 eV can differ, since a flatter band nearby can outweigh that state.", "The rest of the states lies in shells that aren't named, such as most elements' outer s, or in no orbital, as between the atoms. Most metals' empty p shells aren't projected on, so their neighbours' counts and shares take in part of that weight.", "The empty d shell of Cs isn't projected on, so the other atoms' shares take in part of that weight.", "The d shell of Np is wide enough to take in part of the neighbours' states, so its weight in the filled states can be too high.", "These states are calculated without spin–orbit coupling, which would split Cs 5p.", "The remaining notes are on the crystal's structure and ground state.", "The ground state's moments on neptunium are the spins alone, without the orbital moments that spin–orbit coupling brings. The real moments on neptunium, and their order, may be quite different, or they may vanish.", "With spin–orbit coupling a gap in r²SCAN+U is usually too narrow, so it needn't be nearer the real one than the gap without.", "r²SCAN+U can choose the wrong magnetic order, or give one to a crystal that really has none."], "caution": "The crystal's structure or ground state is in some doubt; see the notes after the results.", "values": {"filled_shells": {"Cs 5p": {"electrons_per_atom": 5.9, "centre_eV": -7.82, "lower_mark_eV": -8.5, "upper_mark_eV": -7.2}, "Np 6d": {"electrons_per_atom": 1.8, "centre_eV": -2.55, "lower_mark_eV": -5.1, "upper_mark_eV": -1.9}, "Np 5f": {"electrons_per_atom": 3.6, "centre_eV": -1.19, "lower_mark_eV": -2.2, "upper_mark_eV": -0.1}, "O 2p": {"electrons_per_atom": 4.8, "centre_eV": -1.65, "lower_mark_eV": -2.9, "upper_mark_eV": -0.3}}, "shares_within_0.3_eV_of_the_valence_band_top_percent": {"O 2p": 63, "Np 5f": 28, "the rest": 8}, "shares_within_0.3_eV_of_the_conduction_band_bottom_percent": {"Np 5f": 73, "O 2p": 10, "Np 6d": 5, "the rest": 12}, "shares_of_the_highest_filled_state_percent": {"O 2p": 85, "Np 5f": 4, "the rest": 10}, "shares_of_the_lowest_empty_state_percent": {"Np 5f": 72, "O 2p": 9, "Np 6d": 6, "the rest": 13}}, "structure": {"cell": {"a": 9.089, "c": 5.835}, "sites": [["Cs", "8c", 0.0981, 0.2994, 0], ["Np", "2a", 0, 0, 0.4773], ["O", "2a", 0, 0, 0.1195], ["O", "8c", 0.0729, 0.2072, 0.4965]], "relaxed_in": "r²SCAN+U (U = 1 eV on Np)", "starting_structure": "a calculated one from the Alexandria database"}, "ground_state": {"method": "r²SCAN+U", "program": "dft", "energy_above_hull_meV_per_atom": 54, "magnetic_order": "antiferromagnetic", "kind_of_order_is_decided_in_this_method": false}, "notes_on_the_results": {"notes": ["The highest energy at which Cs 5p holds most of the states is −7.23 eV, and the next band begins 3.95 eV above that.", "The remaining notes are on the crystal's structure and ground state.", "The crystal lies 54 meV per atom above another structure of this formula, one built by analogy with a form of Tl₄NpO₅, in space group I4/m.", "The magnetic order is undecided, since the lowest states are too close to rank with confidence.", "The gap depends on the order: in r²SCAN+U and on the same k-points, another state, with a net moment of 1.0 μB per formula unit, has a gap that is 0.17 eV narrower.", "The electrons with a U may settle in several states, and this is the lowest that a search found in this cell."]}, "run_times": {"this_property": ["r²SCAN+U single point with density of states (20 atoms, 48 k-points, 486-point k-mesh for the density of states, spin-polarised): 7.7 min on 16 vCPUs (Intel Xeon)."]}}